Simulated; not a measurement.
{"formula": "ZnInGaO4", "space_group": "R3m", "property": "point defect", "of": {"defect": "Ta on In's site"}, "method": {"name": "DD-RSH-CAM supercell at one k-point, with the atoms relaxed from where r²SCAN left them after a search in PBEsol, and corrected for its size, with r²SCAN's changes of energy in a larger supercell of 175 atoms", "program": "VASP 6.6.1, with our DFT code for the band gap and the permittivities, and pydefect 0.10.1 for the correction", "known_error": "Only four levels of V to Ni in semiconductors were checked, which were 0.5 eV from measured ones on average and up to 1.2; those tests had no larger supercell, no relaxation in the hybrid and no 4d or 5d guest. This method failed a later check on impurities of many sorts, though it would have passed without the cases in Ge. It missed 6 of 24 measured levels, and we allowed at most a fifth. With each missed one put at a band edge, it was off by 19% of the gap on average, and a guess of mid-gap by 28%. That leaves out 82 more, which it hadn't settled or hadn't been run for. Of the 17 in hosts other than Ge it missed 3, and was off by 14%, against that guess's 25%."}, "notes": ["Charges from +2 to 0 were calculated, in a supercell of 63 atoms whose images lie 9.9 Å apart. There, at one mean-value k-point, away from Γ, VASP relaxed twelve defect structures with PBEsol, and then, with r²SCAN, the best at each charge that the defect held. A relaxation stops, often at its first step in the second functional, once it is predicted to gain under 4 meV more in the first or 8 meV in the second, and that gain is counted. One that runs out of steps may have up to 50 meV left. The size correction (after Kumagai and Oba) uses a static permittivity of 9.4 to 13.0 by axis.", "Each charge's spin was chosen at a k-point that splits degenerate levels, and in PBEsol unless another came close there, so a higher one may be the true one. Only the nearest neighbours are listed, so longer bonds may be left out.", "Spin–orbit coupling is left out, though it is strong in the 5d shell of Ta, so any level or spin that involves that shell is less sure.", "The remaining notes are on the crystal's structure and ground state.", "The gap of an oxide of Zn, Cd, In or tetravalent Sn in r²SCAN is often half the real one."], "caution": "Some of these results are doubtful; see the notes after them.", "values": {"host_band_gap_eV": 4.47, "stable_charges": [2, 1, 0], "further_charges_may_be_stable": true, "transition_levels": [{"charges": "+2/+1", "above_valence_band_eV": 4.36, "below_conduction_band_eV": 0.11, "kind": "shallow donor"}, {"charges": "+1/0", "above_valence_band_eV": 4.44, "below_conduction_band_eV": 0.03, "kind": "shallow donor"}]}, "structure": {"cell": {"a": 3.311, "c": 25.764}, "sites": [["Zn", "3a", 0, 0, 0], ["In", "3a", 0, 0, 0.2157], ["Ga", "3a", 0, 0, 0.4316], ["O", "3a", 0, 0, 0.0977], ["O", "3a", 0, 0, 0.3553], ["O", "3a", 0, 0, 0.5074], ["O", "3a", 0, 0, 0.9235]], "relaxed_in": "r²SCAN", "starting_structure": "a calculated one from the Materials Project"}, "ground_state": {"method": "r²SCAN", "program": "our DFT code", "energy_above_hull_meV_per_atom": 22, "magnetic_order": "none"}, "notes_on_the_results": {"notes": ["VASP then relaxed the perfect cell and two of the defect's structures in DD-RSH-CAM, on the same lattice. The perfect cell's atoms moved by up to 0.02 Å, which gained 0.05 eV, and the defect's structures were given the same moves beforehand. The valence-band top is the perfect cell's highest level, moved by r²SCAN's step from its k-point to the true top. The gap of 4.47 eV is DD-RSH-CAM's by our DFT code on r²SCAN's structure, plus the 0.05 eV by which relaxing widened it at the cell's k-point. DD-RSH-CAM's share of exact exchange falls from 100% at short range to 24% at long range, which is the inverse of the crystal's electronic permittivity, and is half way between at 0.3 Å.", "With r²SCAN, VASP also relaxed the states that are stable or nearly so in a larger supercell, of 175 atoms whose images lie 12.8 Å apart, and corrected them likewise. That changed their energies by 0.00 eV at +2. DD-RSH-CAM wasn't run in that cell, and its energies at those charges are given the same changes.", "As the Fermi level rises through the gap, the defect's charge goes from +2 to +1, then 0. (+2/+1) is shallow: no deeper state of its electron was found, and a hydrogen-like model with a calculated band mass of 0.23 free-electron masses binds it by roughly 0.11 eV. (+1/0) is shallow: no deeper state of its electron was found, and a hydrogen-like model with a calculated band mass of 0.23 free-electron masses binds it by roughly 0.029 eV. No negative state was found to be stable in the gap.", "Counting from the valence-band top, the study from r²SCAN's energies, in HSE06's gap of 3.0 eV, has (+2/+1) shallow, about 0.11 eV from the conduction-band bottom by a hydrogen-like model; (+1/0) shallow, about 0.029 eV from the conduction-band bottom by a hydrogen-like model.", "At a charge of +2, it has 6 O at 1.98 to 2.04 Å, where In had 6 O at 2.18 Å.", "In DD-RSH-CAM some of the charge is in a band at a charge of +1, so that state is left out.", "The defect's own relaxation in DD-RSH-CAM gained 0.02 eV at +2.", "Where Ta has a partly filled d or f shell, its levels are less sure, since its starting structures and spins come from semilocal functionals, and a hybrid too can misplace such a shell. No run was made at a negative charge, since the search stops where PBEsol shows no level of the defect's own for more electrons, so such a state isn't ruled out.", "These further numbers aren't settled. A state at a charge of +1 isn't counted, since some of the charge is in a band. If it is counted, then by DD-RSH-CAM's own states, at +2 and +1, (+2/+1) lies 0.01 eV below the conduction-band bottom. The energy of so spread an electron depends on the cell. At its one k-point, the perfect crystal's lowest empty level lies 0.99 eV above the conduction-band bottom, and the electron gains up to 0.48 eV by exchange with itself.", "A shallow level's depth isn't the hybrid's own, since the model takes its mass and permittivity from the study in r²SCAN. In our tests on nine oxides of Zn, Cd or main-group metals, DD-RSH-CAM's gap was always wider than the measured one, by 0.7 eV on average. So this gap may be too wide, and levels may lie nearer one edge or both than is given.", "The functionals r²SCAN, HSE06 and DD-RSH-CAM agree that this defect can turn positive (a donor level), and that it is stable at a charge of +2, +1 and 0. A level counts here however deep it is, and needn't dope the crystal. Further charges may be stable in each. Of the levels that can be compared, (+2/+1) differs most: r²SCAN, HSE06 and DD-RSH-CAM make it shallow by the same hydrogen-like model, and differ by 2% of the gap. These results aren't independent: each hybrid starts from r²SCAN's structures and spins and tries no other charge, and r²SCAN takes HSE06's band edges.", "Across a series of dopants on In's site in this crystal, r²SCAN, HSE06 and DD-RSH-CAM only partly agree on the trend of the levels that all three give as values. Among 10 dopants, 23 pairs of those levels have the same charges and lie at least 5% of the gap apart in some functional, and all three put 18 of these pairs in the same order. That leaves out any level that one of them doesn't settle, on which they may agree less. On whether a dopant can turn positive, negative, both or neither anywhere in the gap, they agree for 10 of the 11 whose stable charges all three give."]}, "run_times": {"this_property": ["Our DFT code, r²SCAN DFPT permittivity and Born charges with their ground state (7 atoms, 256 k-points, further k-points of its own for the field's response): 12 s on 16 vCPUs (AMD EPYC).", "Our DFT code, RPA@r²SCAN dielectric matrix at one q-point with its ground state (7 atoms, 16 k-points, 732 empty bands, 150 eV screening cutoff): 9 s on 4 vCPUs (AMD EPYC).", "Our DFT code, DD-RSH-CAM single point (7 atoms, 121 k-points): 15 s on 16 vCPUs (AMD EPYC).", "Our DFT code, DD-RSH-CAM's screened stand-in single point with band energies (7 atoms, 121 k-points, bands at 3 k-points): 36 s on 16 vCPUs (AMD EPYC).", "Our DFT code, r²SCAN single point (7 atoms, 121 k-points): 4 s on 4 vCPUs (AMD EPYC).", "Our DFT code, HSE06 single point with band energies (7 atoms, 121 k-points, bands at 3 k-points): 31 s on 16 vCPUs (AMD EPYC).", "Our DFT code, r²SCAN single point with band energies (7 atoms, 432 k-points, bands at 4 k-points): 5 s on 4 vCPUs (AMD EPYC).", "Our DFT code, r²SCAN DFPT Γ-point phonons, permittivity and Born charges with their ground state (7 atoms, 256 k-points, further k-points of its own for the field's response): 15 s on 16 vCPUs (AMD EPYC).", "pydefect, finite-size charge corrections, 10 runs: 2 s each on 4 vCPUs, summing to 20 s.", "Its runs, timed or not, include those on the perfect crystal, and the semilocal search for the defect's structures."]}}